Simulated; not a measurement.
{"formula": "Ba8Ag2Ga", "space_group": "Cm", "property": "electric field gradients and quadrupole couplings", "method": {"name": "r²SCAN", "program": "dft", "known_error": "These runs use the DFT code's usual PAW data, as the ground state did."}, "notes": ["The gradients are for atoms at rest. Vzz is the tensor's principal value of largest size. A coupling is the size of eQVzz/h, for the isotope's tabulated quadrupole moment Q (Stone, IAEA, INDC(NDS)-0833, 2021). A site's number counts its element's sites in the structure's order.", "The gradients are those of the magnetic state, whose order, uneven filling of the orbitals or slight distortion can give a site a gradient or an asymmetry that the structure's symmetry forbids. Where it makes a site's atoms differ, the largest is given. An NQR line leaves out the hyperfine field of that order, which would split it.", "The remaining notes are on the crystal's structure and ground state.", "r²SCAN can give a metal moments that are too large, or that the real one lacks, and can choose the wrong order."], "caution": "Some of these results are doubtful; see the notes after them.", "values": {"sites": {"Ba1": {"Vzz_1e21_V_per_m2": 0.93, "asymmetry": 0.03, "isotope": "137Ba", "quadrupole_coupling_size_MHz": 5.31, "highest_NQR_line_MHz": 2.66}, "Ba2": {"Vzz_1e21_V_per_m2": 6.32, "asymmetry": 0.5, "isotope": "137Ba", "quadrupole_coupling_size_MHz": 36.1, "highest_NQR_line_MHz": 18.8}, "Ba3": {"Vzz_1e21_V_per_m2": -8.48, "asymmetry": 0.1, "isotope": "137Ba", "quadrupole_coupling_size_MHz": 48.4, "highest_NQR_line_MHz": 24.2}, "Ba4": {"Vzz_1e21_V_per_m2": -5.37, "asymmetry": 0.93, "isotope": "137Ba", "quadrupole_coupling_size_MHz": 30.6, "highest_NQR_line_MHz": 17.4}, "Ba5": {"Vzz_1e21_V_per_m2": -5.99, "asymmetry": 0.62, "isotope": "137Ba", "quadrupole_coupling_size_MHz": 34.2, "highest_NQR_line_MHz": 18.2}, "Ag": {"Vzz_1e21_V_per_m2": -6.23, "asymmetry": 0.43}, "Ga": {"Vzz_1e21_V_per_m2": 3.94, "asymmetry": 0.16, "Vzz_axis": "at 50° to its shortest bond (to Ba)", "isotope": "69Ga", "quadrupole_coupling_size_MHz": 16.3, "highest_NQR_line_MHz": 8.18}}}, "structure": {"cell": {"a": 10.157, "b": 14.428, "c": 7.857, "beta": 107.6}, "sites": [["Ba", "2a", 0, 0, 0], ["Ba", "2a", 0.2899, 0, 0.6013], ["Ba", "4b", 0.1361, 0.3074, 0.777], ["Ba", "4b", 0.3514, 0.3664, 0.3987], ["Ba", "4b", 0.4332, 0.1408, 0.1514], ["Ag", "4b", 0.1515, 0.179, 0.3069], ["Ga", "2a", 0.6612, 0, 0.0396]], "relaxed_in": "r²SCAN", "starting_structure": "a calculated one from the Alexandria database"}, "ground_state": {"method": "r²SCAN", "program": "dft", "energy_above_hull_meV_per_atom": null, "magnetic_order": "ferromagnetic", "kind_of_order_is_decided_in_this_method": false}, "notes_on_the_results": {"notes": ["By Löwdin's projections in the DFT code, Ga's p orbital along the axis of Vzz holds 0.75 electrons, and the two across it 0.83 each on average. These counts move charge from anions to cations, so they compare only between sites with like neighbours, and to about 0.03 electron. In our tests an imbalance of under 0.2 electron followed the gradient poorly.", "At Ba1, Ba2, Ba3, Ba4, Ba5 and Ag, a coarser mesh of k-points may change the gradient by up to a quarter, or by 0.04 × 10²¹ V/m² where it is small.", "Where the asymmetry is near 1, Vzz's sign and axis say little.", "The remaining notes are on the crystal's structure and ground state.", "The magnetic order is undecided, since no order with opposed spins was tried.", "We don't give the energy above the hull, which is in doubt."]}, "run_times": {"this_property": ["r²SCAN single point with electric field gradients (11 atoms, 384 k-points, spin-polarised): 10 min on 16 vCPUs (Intel Xeon).", "r²SCAN single point with electric field gradients on a coarser k-mesh as a check (11 atoms, 160 k-points, spin-polarised): 4.2 min on 16 vCPUs (Intel Xeon).", "r²SCAN single point (11 atoms, 160 k-points, spin-polarised): 15 min on 16 vCPUs (Intel Xeon).", "Together these used 7.9 vCPU-hours."]}}